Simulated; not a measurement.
{"formula": "EuIn2As2", "space_group": "P6_3/mmc", "property": "orbital make-up of the electronic states", "method": {"name": "r²SCAN+rVV10, with Löwdin's projections of the states", "program": "our DFT code", "known_error": "In our tests on 61 crystals, our DFT code and VASP agreed within 0.05 eV on a centre and 1 point on a share nine times in ten, but another choice of orbitals often changes a share by 10 to 60% of itself, and typically moves a centre by 0.1 eV, or by 0.3 for an early metal's d and 0.7 for a metal's p."}, "notes": ["Our DFT code projects the states on free atoms' orbitals, made orthogonal by Löwdin's method, and our own script averages over energy, so counts and shares are approximate.", "A shell's centre is the mean energy of the middle 80% of its filled states, over all its element's atoms, and its marks are the means around their 10% and 90% points. Its count includes its share of the bonds, so a formally empty shell has one too.", "Energies are from the Fermi level, and states are counted down to −12 eV, or −17 for Eu 5d, In 5s, In 5p, As 4s and As 4p. A shell may have gaps between its marks, so its centre is a mean and needn't be a level. Weight in a distant band can pull a mark far out, and the centre too.", "Densities of states are of both spins, and are converged to about 5%, except beside narrow peaks and in dips. Those at the Fermi level are averaged over about 0.1 eV, so beside a steep edge they take in its tail.", "The rest of the states lies in shells that aren't named, such as most elements' outer s, or in no orbital, as between the atoms. Most metals' empty p shells aren't projected on, so their neighbours' counts and shares take in part of that weight.", "The d shell of Eu is wide enough to take in part of the neighbours' states, so its weight in the filled states and at the Fermi level can be too high.", "These states are calculated without spin–orbit coupling, which would split Eu 4f and In 5p.", "The remaining notes are on the crystal's structure and ground state.", "r²SCAN can make the volume of a compound of divalent Eu 5% too small."], "caution": "The crystal's structure or ground state is in some doubt; see the notes after the results.", "structure": {"cell": {"a": 4.216, "c": 17.769}, "sites": [["Eu", "2a", 0, 0, 0], ["In", "4f", "1/3", "2/3", 0.1718], ["As", "4f", "1/3", "2/3", 0.6053]], "relaxed_in": "r²SCAN+rVV10", "starting_structure": "a measured one from the Crystallography Open Database"}, "values": {"filled_shells": {"Eu 5d": {"electrons_per_atom": 1.5, "centre_eV": null, "lower_mark_eV": null, "upper_mark_eV": -2.0}, "Eu 4f": {"electrons_per_atom": 6.9, "centre_eV": -0.48, "lower_mark_eV": -0.5, "upper_mark_eV": -0.4}, "In 5s": {"electrons_per_atom": 1.1, "centre_eV": -6.67, "lower_mark_eV": -10.7, "upper_mark_eV": -3.4}, "In 5p": {"electrons_per_atom": 1.7, "centre_eV": null, "lower_mark_eV": null, "upper_mark_eV": -2.2}, "As 4s": {"electrons_per_atom": 1.5, "centre_eV": -11.78, "lower_mark_eV": -12.8, "upper_mark_eV": -8.7}, "As 4p": {"electrons_per_atom": 3.8, "centre_eV": -3.61, "lower_mark_eV": -6.5, "upper_mark_eV": -2.2}}, "states_at_the_fermi_level_per_eV_per_atom": 0.021, "mean_states_per_eV_per_atom_in_ranges_from_the_fermi_level": {"−1.5 to 0 eV": 0.95, "−0.3 to 0 eV": 0.086, "0 to 0.3 eV": 0.065, "0 to 1.5 eV": 0.6}, "shares_at_the_fermi_level_percent": {"Eu 4f": 27, "In 5s": 19, "As 4p": 18, "Eu 5d": 17, "As 4s": 6, "In 5p": 5, "the rest": 8}, "states_at_the_fermi_level_per_eV_per_atom_of_its_element": {"Eu 5d": 0.018, "Eu 4f": 0.028, "In 5s": 0.01, "In 5p": 0.003, "As 4s": 0.003, "As 4p": 0.01}}, "ground_state": {"method": "r²SCAN+rVV10", "program": "our DFT code", "energy_above_hull_meV_per_atom": 0, "magnetic_order": "ferromagnetic", "kind_of_order_is_decided_in_this_method": false}, "notes_on_the_results": {"notes": ["Part of Eu 5d lies far down, among the s bands, which pull its lower mark down to −11.8 eV, and can pull its centre too, which comes out at −4.84 eV, so neither is given as a value.", "Part of In 5p lies far down, among the s bands, which pull its lower mark down to −11.7 eV, and can pull its centre too, which comes out at −4.63 eV, so neither is given as a value.", "Within 1.5 eV of the Fermi level the density of states, per eV and atom and averaged over about 0.1 eV, is highest (6.05) at −0.50 eV. It stays above half of that from −0.58 to −0.38 eV. Within 1.5 eV of the Fermi level it is lowest (0.013) at −0.85 eV.", "The remaining notes are on the crystal's structure and ground state.", "The magnetic order is undecided, since the lowest states are too close to rank with confidence.", "r²SCAN puts europium's filled 4f states too high, which often closes a gap, and then makes its magnetic order unreliable. In that functional the crystal's electrons nearly fill whole bands, so the real one may well be a semiconductor.", "r²SCAN+rVV10 can choose the wrong magnetic order in a metal."]}, "run_times": {"this_property": ["Our DFT code, r²SCAN+rVV10 single point with density of states (10 atoms, 300 k-points, 1,296-point k-mesh for the density of states, spin-polarised): 2.1 min on 16 vCPUs (Intel Xeon)."]}}